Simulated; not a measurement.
{"step": "SiH3N(CH3)2* → SiH2N(CH3)2* + H*", "face": "CoSi(100)", "about": "Part of a network of reactions for the thermal atomic layer deposition of CoSi on itself. The slab was cut from the crystal at rev-vdW-DF2's lattice (a = 4.419 Å), and is 7.5 Å thick, with its lowest 50% of atoms held and Co and Si outermost. In rev-vdW-DF2 it had the lowest surface energy, by only 1 to 3%, of 29 endings of 6 low-index faces that aren't polar, each in its smallest cell, at chemical potentials midway between those of the film's equilibria with its two neighbouring solids. In rev-vdW-DF2's tests of this slab with Cl, CO and an adatom, a finer k-mesh than the energies' moved an energy of adsorption by up to 0.008 eV (0.5%), a wider cell (where the site was the same) by 0.005 eV (0.3%), and more held layers by 0.01 eV (0.7%), where the percentages are of those energies' mean size. The clean slab has no moment in rev-vdW-DF2, but r²SCAN+rVV10 has a magnetic state that is 20 meV an atom lower, which isn't used.", "method": "Plane-wave PAW DFT in our DFT code. rev-vdW-DF2 made the structures and vibrations, from starts that learned potentials proposed, and r²SCAN+rVV10, optB88-vdW and RPBE are single points on those structures. optB88-vdW is close kin to rev-vdW-DF2, so their agreement shows little, and RPBE has no dispersion, so it binds large fragments too weakly. A star marks what is adsorbed. Each fragment is alone in its cell on a clean face, where a film that grows is crowded and rough. Energies are electronic, with no zero-point energy unless they say so. The slab is Co48Si48, with its lowest 48 atoms held, in a cell of 1.17 nm² by 25 Å, with a dipole correction. Its k-mesh is 2×2 shifted for structures and 3×3 for energies, which are extrapolated from a Gaussian smearing of 0.2 eV. Each energy had a search for lower electronic states. rev-vdW-DF2's also tested for a magnet, and the other methods have spin only where it found one. Wavenumbers are with the slab held still, so by the reduced mass the stretch of a bond to one of its atoms is too low, by up to about half where that atom is much the lighter. Reactants and products are each at their lowest found, and apart, from runs that aren't among those timed here. For a metal complex that any cycle doses, a whole silane, H2, O2, O3 and N2O, that is only among the forms in which it lands from the gas. Free molecules and solids were relaxed in rev-vdW-DF2 too, in cells and meshes of their own, and each method has one cutoff for them and the slab. Atoms count as bonded within 1.22 times the sum of their covalent radii plus 0.1 Å, and hollows of different stacking aren't told apart.", "search": "The learned potential PET-MAD began 18 scans and 40 guesses with the bonds half made, and refined the lowest, which it also tried at 24 other places. Another learned potential climbed from 32 copies of the lowest tops. DFT tried 3 of the lowest paths, and a lower one may exist. Moves between sites and conformers are taken to be faster than the step. One calculator jumped between all these structures, which is the likely cause of any warning on its trajectory's energy.", "known_errors": ["Against 15 barriers of small molecules on Ru, Rh, Ir and NiAl, derived from measurements (three are those of functionals that match molecular beams, one of them RPBE), the mean absolute error was 0.41 eV (46% of the mean size) in rev-vdW-DF2, 0.50 (55%) in r²SCAN+rVV10, 0.35 (39%) in optB88-vdW and 0.16 (18%) in RPBE. On average rev-vdW-DF2 put the 7 from the gas 0.56 eV (77%) too low, the 5 splittings on the surface 0.29 eV (31%) too low and the 3 recombinations 0.28 eV (22%) too high. In rev-vdW-DF2, 29 differences between them of over 0.2 eV (0.87 on average) were 58% off, and 86% had the right sign. So rev-vdW-DF2 missed our pass mark (0.2 eV and 25%, with differences under 50% off and 85% right in sign). RPBE met it. Trends between faces are barely tested. No measured case had a halogen, a precursor or a large ligand, or was on Mo or a silicide.", "A random 162 steps were searched again on PET-MAD alone, about three times as hard and from another seed. In rev-vdW-DF2 its top was over 0.1 eV lower (about 14% of a typical barrier) in 24, and that much higher in 11. Only 10 of the lower ones were converged saddles that lead to the products, and those were at most 0.5 eV lower.", "As a test of the program alone, VASP made r²SCAN+rVV10 single points on the same structures for 1099 steps of smaller fragments without spin. Its barriers differed from our DFT code's by a mean 0.004 eV (0.6% of their mean size), and by at most 0.03."], "outcome": "The top is a saddle that was converged on DFT's forces, with a negative curvature along its mode. DFT relaxations from its two sides gave the structures before and after it. Those could stop at 0.05 eV/Å, so either may be a shelf and no true minimum.", "top_above_the_reactants_eV": {"rev-vdW-DF2": 0.07, "r²SCAN+rVV10": 0.09, "optB88-vdW": 0.09, "RPBE": 0.08, "range": "0.02 eV, of values near zero (0.02 eV without RPBE)"}, "top_above_the_free_molecule_eV": {"rev-vdW-DF2": -1.98, "r²SCAN+rVV10": -2.25, "optB88-vdW": -1.88, "RPBE": -0.73, "range": "1.52 eV, 89% of their mean size (0.37 eV without RPBE)", "signs": "agree"}, "reaction_energy_eV": {"rev-vdW-DF2": -0.26, "r²SCAN+rVV10": -0.38, "optB88-vdW": -0.12, "RPBE": -0.17, "range": "0.26 eV, 112% of their mean size (0.26 eV without RPBE)", "signs": "agree"}, "rates": {"about": "By transition-state theory, at kT/h over the highest in free energy of the top and the two sides, with no tunnelling, diffusion or count of equivalent paths. Where two fragments meet, a constant is per site, and is to be multiplied by both coverages. The adsorbate's atoms vibrate harmonically on a rigid slab, with imaginary modes and those under 50 cm⁻¹ raised to that, which understates the entropy of what is loosely bound.", "°C": [200, 300, 400], "forward": {"rev-vdW-DF2_zero_point_change_to_the_top_eV": -0.06, "rev-vdW-DF2_prefactor_over_the_top_at_300_°C_per_s": "9.8e+12", "log10_rate_constant_per_s": {"rev-vdW-DF2": [12.8, 12.9, 12.9], "r²SCAN+rVV10": [12.6, 12.7, 12.8], "optB88-vdW": [12.6, 12.7, 12.8], "RPBE": [12.7, 12.8, 12.9], "range": [0.2, 0.2, 0.1], "range_without_RPBE": [0.2, 0.2, 0.1]}}, "backward": {"rev-vdW-DF2_zero_point_change_to_the_top_eV": -0.01, "rev-vdW-DF2_prefactor_over_the_top_at_300_°C_per_s": "5.2e+13", "log10_rate_constant_per_s": {"rev-vdW-DF2": [10.2, 10.9, 11.4], "r²SCAN+rVV10": [8.8, 9.7, 10.4], "optB88-vdW": [11.5, 11.9, 12.3], "RPBE": [11.1, 11.6, 12.0], "range": [2.7, 2.2, 1.9], "range_without_RPBE": [2.7, 2.2, 1.9]}}, "from_the_gas": {"about": "Of an ideal gas that is trapped at every collision, and then either leaves or takes this step, on 15 sites a nm².", "collisions_per_site_and_s_at_10_Pa": [9300.0, 8500.0, 7800.0], "log10_chance_per_collision": {"rev-vdW-DF2": [0.0, 0.0, 0.0], "r²SCAN+rVV10": [0.0, 0.0, 0.0], "optB88-vdW": [0.0, 0.0, 0.0], "RPBE": [0.0, 0.0, -0.2], "range": [0.0, 0.0, 0.2], "range_without_RPBE": [0.0, 0.0, 0.0]}}}, "in_rev-vdW-DF2": {"apart": {"SiH3N(CH3)2*": "N to 1 Si; Si to 1 Co and 1 Si; H to 1 Co", "SiH2N(CH3)2*": "N to 1 Si; Si to 2 Co and 2 Si; H to 1 Co", "H*": "H to 1 Co and 1 Si"}, "along_the_path": {"before": {"eV_against_the_top_on_the_structures_mesh": -0.07, "parting_Si10–H13_Å": 1.8, "bonded": "N to 1 Si; Si to 1 Co and 1 Si; H to 1 Co"}, "top": {"eV_against_the_top_on_the_structures_mesh": 0.0, "parting_Si10–H13_Å": 2.26, "bonded": "N to 1 Si; Si to 1 Co and 1 Si; H to 1 Co"}, "after": {"eV_against_the_top_on_the_structures_mesh": -0.02, "parting_Si10–H13_Å": 2.52, "bonded": "N to 1 Si; Si to 1 Co and 1 Si; H to 2 Co"}}, "at_the_top": {"bonds_to_the_slab_Å": {"N5–Si(s)": [1.98], "Si10–Co(s)": [2.2], "Si10–Si(s)": [2.76], "H13–Co(s)": [1.53]}, "own_bonds_Å": {"C1–N5": 1.48, "N5–C6": 1.48, "N5–Si10": 1.9, "Si10–H11": 1.5, "Si10–H12": 1.5}, "bader_charge_e": -0.2, "bader_charges_e": {"C1": 0.29, "N5": -1.49, "C6": 0.28, "Si10": 2.06}, "work_function_eV": {"clean": 4.79, "with_it": 4.16}, "d_band_centre_of_the_bonded_atoms_when_clean_eV": -1.05, "largest_move_of_a_slab_atom_Å": 0.17, "wavenumbers_cm-1": "401i 44 79 115 191 216 229 274 293 317 350 364 456 492 539 695 806 887 931 1011 1071 1109 1143 1207 1378 1408 1416 1422 1437 1441 1741 2083 2095 2906 2917 2972 2989 3005 3017", "structure_Å": "C1 0.00 0.00 2.65; H2 -1.04 0.25 2.41; H3 0.23 -0.99 2.23; H4 0.13 -0.04 3.75; N5 0.91 1.02 2.08; C6 0.63 2.34 2.69; H7 -0.42 2.63 2.49; H8 1.30 3.10 2.26; H9 0.79 2.30 3.78; Si10 2.73 0.50 2.13; H11 2.70 -0.59 3.17; H12 3.37 1.68 2.80; H13 4.53 0.10 0.82; Si(s) 0.96 1.12 0.11; Co(s) 3.22 0.09 0.02"}}, "doubts": ["Some of these results are doubtful; see the notes after them."], "notes_on_the_results": {"doubts": ["On PET-MAD the molecule broke as it landed in 37 of 112 tries, so it probably also has a faster way to split than this one."]}, "run_times": ["a search for a fragment's poses with the learned potential PET-MAD (109 atoms): 1,378 s on 16 vCPUs (AMD EPYC).", "a search for a step's saddles with the learned potential PET-MAD (109 atoms): 1,131 s on 16 vCPUs (AMD EPYC).", "rev-vdW-DF2 search for a saddle and its ends in our DFT code, with the learned potential PET-MAD choosing the steps, 2 runs (109 atoms): 467 to 739 s each on 16 vCPUs (AMD EPYC).", "rev-vdW-DF2 relaxation of a slab in our DFT code (96 atoms): 26 s on 16 vCPUs (AMD EPYC).", "rev-vdW-DF2 single point on a slab in our DFT code, with a search for lower electronic states, 3 runs (96 to 109 atoms): 18 to 620 s each on 16 vCPUs (AMD EPYC).", "r²SCAN+rVV10 single point on a slab in our DFT code, with a search for lower electronic states, 2 runs (96 to 109 atoms): 173 to 209 s each on 16 vCPUs (AMD EPYC).", "optB88-vdW single point on a slab in our DFT code, with a search for lower electronic states, 2 runs (96 to 109 atoms): 42 to 69 s each on 16 vCPUs (AMD EPYC, Intel Xeon).", "RPBE single point on a slab in our DFT code, with a search for lower electronic states, 2 runs (96 to 109 atoms): 36 to 73 s each on 16 vCPUs (AMD EPYC).", "searches for saddles and their ends with a learned potential, and not DFT (109 atoms): 16 s on one shared H100.", "rev-vdW-DF2 force constants of an adsorbate by finite differences in our DFT code, 3 runs (109 atoms): 498 to 655 s each on 16 vCPUs (AMD EPYC)."]}